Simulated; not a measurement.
{"formula": "MgSeO3", "space_group": "Pnma", "property": "point defect", "of": {"defect": "interstitial Mg"}, "method": {"name": "r²SCAN supercell at one k-point, searched from several starting structures in PBEsol, corrected for its size, and set against HSE06's band edges", "program": "VASP 6.6.1, with our DFT code for the band edges and the permittivity, and pydefect 0.10.1 for the correction"}, "notes": ["Charges from +2 to 0 were calculated, in a supercell of 80 atoms whose images lie 10.0 Å apart. There, at one mean-value k-point, away from Γ, VASP relaxed seven defect structures with PBEsol, and then, with r²SCAN, the best at each charge that the defect held. A relaxation stops, often at its first step in the second functional, once it is predicted to gain under 4 meV more in the first or 8 meV in the second, and that gain is counted. One that runs out of steps may have up to 50 meV left. The size correction (after Kumagai and Oba) uses a static permittivity of 7.2 to 10.6 by axis.", "O₂ is taken as no richer than at 1000 K and 1 bar, and all else is at 0 K.", "Only its likeliest places were calculated, so a lower one may have been missed. Only the nearest neighbours are listed, so longer bonds may be left out. HSE06 often makes so wide a gap too narrow, by a few tenths of an eV or, in the widest, by over 2 eV, so levels may lie further from one edge or both than is given, and one just inside the true gap may be missed. The edges' error also passes into the formation energies of charged states, and of those with a shallow or localised carrier.", "The remaining notes are on the crystal's structure and ground state.", "A real form can lie above another if it is made at high pressure or temperature. DFT can also misrank two forms, as r²SCAN puts rutile above anatase, and hcp Co above bcc.", "The gap in r²SCAN is typically 20 to 30% too narrow, by our tests."], "caution": "Some of these results are doubtful; see the notes after them.", "values": {"host_band_gap_eV": 5.61, "stable_charges": [2, 0], "further_charges_may_be_stable": true, "transition_levels": [{"charges": "+2/0", "above_valence_band_eV": 2.77, "below_conduction_band_eV": 2.84}], "formation_energy_with_fermi_level_at_valence_band_top_eV": {"+2": 0.65, "+1": 3.52, "0": 6.2}, "formation_energy_with_fermi_level_in_mid_gap_eV": 6.2, "growth_for_these_energies": {"favours_the_defect": "most", "chemical_potentials_from_elements_at_0_K_eV": {"Mg": -4.54}, "in_equilibrium_with": ["elemental Se", "solid MgO from the Materials Project"]}, "opposite_growth": {"chemical_potentials_from_elements_at_0_K_eV": {"Mg": -5.12}, "in_equilibrium_with": ["O₂ gas at 1000 K and 1 bar", "solid MgSe₂O₅ from the Materials Project"], "adds_to_formation_energy_eV": 0.58}, "capture_of_a_carrier": {"charge_before": 1, "captures": "hole", "zero_phonon_line_eV": 2.87, "relaxation_energy_eV": 2.08, "mean_phonon_energy_meV": 35, "huang_rhys_factor": 60.3, "classical_barrier_to_nonradiative_capture_eV": 0.07, "emission_peak_if_radiative_eV": null, "emission_width_at_300_K_eV": null}}, "structure": {"cell": {"a": 5.933, "b": 7.663, "c": 5.004}, "sites": [["Mg", "4a", 0, 0, 0], ["Se", "4c", 0.0224, 0.25, 0.4819], ["O", "4c", 0.0691, 0.25, 0.8208], ["O", "8d", 0.1825, 0.0787, 0.3619]], "relaxed_in": "r²SCAN", "starting_structure": "a calculated one from the Materials Project"}, "ground_state": {"method": "r²SCAN", "program": "our DFT code", "energy_above_hull_meV_per_atom": 37, "magnetic_order": "none"}, "notes_on_the_results": {"notes": ["Aligned by the mean electrostatic potential, HSE06's valence-band top lies 0.59 eV below r²SCAN's, and its conduction-band bottom 0.39 eV above r²SCAN's, whose gap is 4.63 eV with the supercell's settings. Unless it is said below, a deep level stays put while those edges move, so its depth changes by that edge's shift.", "The level (+2/0) takes more than one electron at once, but there the charge +1 lies 0.10 eV higher, so near that a negative U isn't shown.", "At a charge of +2, it has 4 O at 1.88 to 2.03 Å, and one Mg atom has moved 1.5 Å away from it. At a charge of 0, it has 4 O at 1.82 to 2.00 Å, and one Mg atom has moved 0.9 Å away from it.", "From its element at 0 K, whatever else that would form, it costs 4.53 eV less.", "At a charge of +1 the defect can capture a hole from the valence-band top, which frees 2.87 eV. The atoms then move, by 7.5 amu^½ Å in mass-weighted distance, and give 2.08 eV to phonons, so the emission peaks at 0.79 eV. Of that relaxation, 0.28 eV is the correction for the cell's size, mostly for the ions' polarisation beyond it. The motion and its forces are only those within the cell. By the forces that set off that motion, the phonons' mean energy is 35 meV, and so the Huang–Rhys factor is 60. That makes the band 0.63 eV wide at half its height in the cold, and 0.83 eV at 300 K. The two states' parabolas cross 0.07 eV up, which is the classical barrier to capture without light. Any error in HSE06's gap passes into these energies. This capture is at the level (+2/+1), 2.87 eV above the valence-band top and 2.74 eV below the conduction-band bottom. That isn't among the levels above, since the state at a charge of +1 misses being stable by 0.10 eV where it comes nearest. In that state, with one unpaired electron and 55% of the atoms' spin on one Se, it has 4 O at 1.83 to 1.97 Å, and one Mg atom has moved 0.8 Å away from it. Stiff modes rule the phonons' mean energy, so the Huang–Rhys factor is a lower bound. By these energies so much of what the capture frees goes to phonons that it would hardly give light, so its peak and width are only for information. The hole is taken from its band's edge, though by this method it first traps itself in this crystal, by 0.47 eV, which would lower the zero-phonon line by as much. In our tests in GaN, this method's emission peaks were 0.15 to 0.9 eV too low.", "No run was made at a negative charge, since the search stops where PBEsol shows no level of the defect's own for more electrons, so such a state isn't ruled out.", "The remaining notes are on the crystal's structure and ground state.", "The crystal lies 37 meV per atom above another structure of this formula, one built by analogy with a form of NiSeO₃, in space group C2/c."], "on_the_method": {"known_error": "This sort of defect wasn't checked systematically, but donors' levels deeper than 0.1 eV were 0.4 eV from measured ones on average, and anion vacancies' 0.6 eV; formation energies were 0.5 eV off for Schottky and Frenkel pairs, nearly all in halides, and a like calculation of neutral oxygen vacancies was 0.8 eV off."}}, "run_times": {"this_property": ["Our DFT code, r²SCAN single point (20 atoms, 54 k-points): 10 s on 4 vCPUs (AMD EPYC).", "Our DFT code, HSE06 single point with band energies (20 atoms, 24 k-points, bands at 2 k-points): 53 s on 16 vCPUs (AMD EPYC).", "Our DFT code, r²SCAN single point with band energies (20 atoms, 96 k-points, bands at 4 k-points): 14 s on 4 vCPUs (AMD EPYC).", "Our DFT code, r²SCAN DFPT Γ-point phonons, permittivity and Born charges with their ground state (20 atoms, 54 k-points, further k-points of its own for the field's response): 34 s on 16 vCPUs (AMD EPYC).", "pydefect, finite-size charge corrections, 9 runs: 2 s each on 4 vCPUs (AMD EPYC), summing to 18 s.", "Its runs, timed or not, include those on the perfect crystal, and any on an element, but not those behind its hull of competing phases."]}}